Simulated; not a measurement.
{"formula": "LiPaF6", "space_group": "R-3", "property": "orbital make-up of the electronic states", "method": {"name": "r²SCAN, with Löwdin's projections of the states", "program": "our DFT code", "known_error": "In our tests on 61 crystals, our DFT code and VASP agreed within 0.05 eV on a centre and 1 point on a share nine times in ten, but another choice of orbitals often changes a share by 10 to 60% of itself, and typically moves a centre by 0.1 eV, or by 0.3 for an early metal's d and 0.7 for a metal's p."}, "notes": ["Our DFT code projects the states on free atoms' orbitals, made orthogonal by Löwdin's method, and our own script averages over energy, so counts and shares are approximate.", "A shell's centre is the mean energy of the middle 80% of its filled states, over all its element's atoms, and its marks are the means around their 10% and 90% points. Its count includes its share of the bonds, so a formally empty shell has one too.", "What a shell has below the lowest energy that is counted, as in the 2s bands of N, O and F, is left out, so its count can be short.", "Energies are from the valence-band top, and states are counted down to −12 eV. A shell may have gaps between its marks, so its centre is a mean and needn't be a level. Weight in a distant band can pull a mark far out, and the centre too.", "In reality the 5f states of Pa are much changed by spin–orbit coupling and by correlation, which are left out, so their figures are only a rough guide.", "The shares of the highest filled and the lowest empty state are means over any states that are degenerate with them. Those within 0.3 eV can differ, since a flatter band nearby can outweigh that state.", "The rest of the states lies in shells that aren't named, such as most elements' outer s, or in no orbital, as between the atoms. Most metals' empty p shells aren't projected on, so their neighbours' counts and shares take in part of that weight.", "The d shell of Pa is wide enough to take in part of the neighbours' states, so its weight in the filled states can be too high.", "The remaining notes are on the crystal's structure and ground state.", "Few compounds of Pa have been made, so a missing competing phase is likelier than usual.", "Where empty 5f levels set the gap, that in r²SCAN can be far narrower than a hybrid functional's, and we haven't tested it against measurement.", "With spin–orbit coupling a gap in r²SCAN is usually too narrow, so it needn't be nearer the real one than the gap without."], "structure": {"cell": {"a": 5.208, "c": 14.435}, "sites": [["Li", "3a", 0, 0, 0], ["Pa", "3b", 0, 0, 0.5], ["F", "18f", 0.0338, 0.3453, 0.5844]], "relaxed_in": "r²SCAN", "starting_structure": "a calculated one from the Open Quantum Materials Database"}, "values": {"filled_shells": {"Pa 6d": {"electrons_per_atom": 1.3, "centre_eV": -2.35, "lower_mark_eV": -3.1, "upper_mark_eV": -1.5}, "Pa 5f": {"electrons_per_atom": 1.3, "centre_eV": -1.42, "lower_mark_eV": -2.2, "upper_mark_eV": -0.6}, "F 2p": {"electrons_per_atom": 5.4, "centre_eV": -1.42, "lower_mark_eV": -2.8, "upper_mark_eV": -0.4}}, "shares_within_0.3_eV_of_the_valence_band_top_percent": {"F 2p": 91, "Pa 5f": 2, "the rest": 6}, "shares_within_0.3_eV_of_the_conduction_band_bottom_percent": {"Pa 5f": 99, "the rest": 1}, "shares_of_the_highest_filled_state_percent": {"F 2p": 92, "Pa 5f": 2, "the rest": 6}, "shares_of_the_lowest_empty_state_percent": {"Pa 5f": 99, "the rest": 1}}, "ground_state": {"method": "r²SCAN", "program": "our DFT code", "energy_above_hull_meV_per_atom": 0, "magnetic_order": "none"}, "run_times": {"this_property": ["Our DFT code, r²SCAN single point with density of states (8 atoms, 6×6×6 k-mesh, 13×13×13 k-mesh for the density of states): 7 s on 16 vCPUs (AMD EPYC)."]}}